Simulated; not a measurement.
{"material": "amorphous SiO₂/largely crystalline HfO₂ with an oxide layer of 75% Na and 25% Sn", "family": "dipole layers between amorphous silica and largely crystalline hafnia", "design": {"dopant": "Sn", "codopant": "Na", "share": 75}, "added_cations_1e14_per_cm2": {"Na": 5.44, "Sn": 1.81}, "method": "Learned potentials made this structure. NEP89 quenched the two films, and PET-MAD relaxed them, and then, with every mass set to 25 u, melted the middle of the stack at 5000 K, held it at 3200 K for 4.5 ps, cooled it to 1400 K in 9 ps and then to 100 K, and relaxed it. r²SCAN at 500 eV (PAW, Γ point, dipole correction) then relaxed it for up to 12 steps, towards 0.12 eV/Å. Atoms tagged 0 stayed where the potentials put them, and those tagged 2 moved as one body. The undoped stacks' and crystalline oxides' values were calculated beforehand in the DFT code, with the same PAW files. A threshold shift is the vacuum step of a blank, which is the same stack with a layer of HfO₂, less this stack's.", "check_against_measurements": "This method missed its check: for six elements, differences between mean shifts were 0.32 V off, where 0.25 was allowed and predicting no change gives 0.44. That supports a large change's direction, and not its size. The other quantities are unchecked. No measured shift was compared for Na. No measured shift was compared for Sn.", "limits": "There is no silicon channel, gate metal or fixed charge, and the layer was put at the interface by hand. The potentials have no explicit long-range electrostatics. PET-MAD's energies favour large dipoles more than r²SCAN's do, so it probably exaggerates differences between layers. The slab's free faces can set its gap. The melt's height is fixed by an assumed volume for each oxide, which the added thickness mostly repeats.", "note": "This is one small glass. Its step scatters from glass to glass by 0.6 to 1.2 V, depending on the layer, so only the mean of many is a prediction. A state's shares are as the DFT code divides it among the atoms, and another division would give other shares.", "zero_of_the_shifts": "The blank only adds HfO₂ to HfO₂, which should shift nothing, yet its vacuum step lies 0.26 ± 0.05 V from that of the stack with no layer, for an unknown cause. So the zero of these shifts is unsure by about that much, and those from the blank were mostly more negative than the measured ones.", "threshold_shift_of_all_cells_V": {"mean": -1.238, "standard_error": 0.077, "cells": 121, "mean_from_the_stack_with_no_layer": -0.966}, "r2SCAN": {"vacuum_step_hafnia_less_silica_eV": 1.426, "slab_gap_eV": 2.291, "highest_filled_state_shares": {"Si": 0.0, "O": 0.95, "Hf": 0.04, "Sn": 0.0, "Na": 0.01}, "lowest_empty_state_shares": {"Si": 0.1, "O": 0.59, "Hf": 0.02, "Sn": 0.23, "Na": 0.07}, "threshold_shift_V": -2.905, "largest_force_left_eV_per_angstrom": 0.07, "dopants": {"Na": {"effective_coordination_number": 3.83, "oxygen_bond_angstrom": 2.328, "share_of_its_oxygens_on_Si": 0.43, "share_of_its_oxygens_on_Hf": 0.71}, "Sn": {"effective_coordination_number": 4.37, "oxygen_bond_angstrom": 2.001, "share_of_its_oxygens_on_Si": 0.67, "share_of_its_oxygens_on_Hf": 0.33}}, "Si_O_Si_bridges": 43, "oxygens_on_one_Si": 10, "O_O_bonds": 0}, "structure_from_the_learned_potentials": {"cell_angstrom": [10.5, 10.5, 28.0], "elements": "Si O Si O O O O O O Si O O Si O O O Si O O O Si O O O Si O O O O O Si O Si Si Si Si Si Si O O O O O Si Si O O O Si O O Si O Si Si O O Si O Si O O O O Si O O O O O Si O O Hf O O O O O O O O Hf Hf O Hf O O Hf O O O O O O O O O Hf Hf Hf Hf Hf Hf Hf O Hf O O O O O Hf Hf Hf Hf O O O Hf O O O Hf O O O Hf O O O O O Hf Hf O O O O Hf O Hf O O O Sn Na Na Na O Na O O Sn Na O Na O O", "tags": "001010011000010001111111000001010000111000110110110101100110010001101110211221221112112121212112221212111221111211212211222211222212122112121221111111111111111", "positions_angstrom": [[4.132, 8.754, 5.791], [2.688, 8.373, 5.089], [8.784, 0.261, 12.84], [7.721, 10.191, 6.152], [5.906, 8.019, 10.947], [3.812, 10.216, 6.398], [1.936, 1.716, 5.909], [3.919, 3.307, 9.896], [5.133, 0.337, 13.208], [5.612, 3.394, 6.502], [0.353, 2.418, 7.999], [10.269, 0.332, 6.505], [8.254, 7.881, 8.326], [9.168, 2.854, 10.176], [8.756, 3.938, 7.761], [3.432, 5.638, 8.209], [9.342, 2.672, 8.592], [1.672, 1.566, 10.434], [10.088, 5.837, 11.551], [7.404, 6.113, 11.943], [2.699, 8.279, 11.401], [5.733, 5.465, 9.946], [9.028, 6.032, 13.973], [1.544, 5.982, 9.831], [0.407, 1.832, 6.46], [3.043, 1.366, 8.178], [9.001, 9.326, 8.309], [4.945, 4.82, 6.079], [0.233, 7.231, 5.41], [3.844, 8.725, 12.385], [9.237, 6.753, 5.849], [3.279, 7.887, 9.862], [8.638, 3.799, 6.134], [2.546, 6.866, 8.834], [3.883, 5.871, 6.654], [1.753, 7.31, 5.936], [1.214, 5.713, 11.431], [8.809, 5.506, 12.473], [4.135, 0.942, 10.774], [9.83, 2.774, 5.633], [2.514, 5.866, 5.759], [5.71, 3.415, 8.107], [2.399, 0.67, 12.752], [1.299, 0.41, 11.578], [7.04, 8.724, 5.933], [8.506, 3.898, 12.474], [10.265, 0.376, 12.097], [8.46, 1.379, 8.114], [5.464, 3.859, 9.659], [7.933, 1.486, 12.18], [4.424, 7.41, 6.679], [9.151, 10.037, 15.804], [5.634, 8.903, 5.128], [6.676, 6.647, 10.614], [8.011, 2.843, 11.333], [9.16, 6.843, 7.472], [8.917, 5.226, 5.421], [3.156, 1.852, 9.766], [7.903, 7.117, 9.662], [3.354, 1.25, 6.61], [6.888, 8.104, 7.454], [0.091, 9.927, 16.577], [7.098, 3.296, 5.837], [4.581, 2.198, 6.098], [8.854, 0.055, 7.264], [1.617, 9.43, 10.998], [7.851, 9.466, 12.601], [1.863, 7.658, 7.556], [6.565, 3.128, 10.633], [1.689, 4.403, 12.263], [3.956, 1.16, 12.448], [8.114, 7.74, 5.186], [9.209, 1.609, 22.857], [7.545, 6.81, 15.18], [8.121, 5.092, 19.223], [6.4, 1.606, 22.907], [9.21, 5.111, 22.854], [6.827, 5.014, 15.442], [1.47, 3.358, 21.095], [3.965, 8.607, 22.858], [5.256, 8.709, 18.982], [0.418, 3.493, 17.106], [1.613, 8.592, 17.607], [0.004, 10.356, 22.484], [5.378, 1.612, 19.248], [4.241, 3.385, 18.84], [3.96, 1.614, 22.853], [2.824, 5.151, 19.199], [7.838, 1.608, 21.384], [5.457, 0.234, 17.096], [4.001, 6.857, 20.898], [2.678, 10.367, 17.212], [9.216, 8.609, 22.858], [3.945, 2.691, 13.013], [5.704, 6.731, 17.134], [3.957, 5.111, 22.858], [6.399, 5.107, 22.908], [3.995, 3.364, 20.898], [6.79, 5.016, 17.55], [5.254, 6.858, 22.484], [6.727, 1.644, 17.755], [2.589, 5.109, 21.382], [9.558, 3.364, 18.708], [9.454, 6.855, 18.7], [4.385, 6.945, 18.739], [6.72, 3.358, 21.094], [0.007, 6.858, 22.479], [0.463, 6.901, 17.09], [8.259, 0.22, 17.026], [8.119, 1.516, 19.286], [2.938, 3.453, 17.303], [9.246, 3.357, 20.9], [1.663, 5.167, 17.493], [1.704, 1.836, 17.293], [7.837, 5.108, 21.384], [4.212, 10.391, 18.749], [9.249, 10.356, 20.9], [1.151, 5.108, 22.905], [8.192, 8.615, 19.192], [9.404, 10.296, 18.812], [1.15, 1.607, 22.911], [6.406, 8.609, 22.909], [6.724, 10.357, 21.092], [5.25, 3.358, 22.482], [8.523, 8.618, 15.446], [5.621, 3.265, 17.293], [6.725, 6.859, 21.097], [5.257, 10.356, 22.482], [1.473, 10.358, 21.096], [4.0, 10.355, 20.901], [0.162, 8.663, 18.966], [9.25, 6.859, 20.898], [2.03, 2.001, 15.216], [2.592, 8.609, 21.384], [2.586, 1.608, 21.384], [2.817, 1.661, 19.149], [5.368, 5.111, 19.065], [1.476, 6.86, 21.09], [8.303, 6.491, 17.077], [0.0, 3.357, 22.484], [2.957, 7.002, 17.228], [7.842, 8.608, 21.385], [1.157, 8.606, 22.907], [2.781, 8.651, 19.248], [8.146, 3.243, 17.295], [5.855, 8.975, 12.755], [4.002, 0.465, 15.373], [6.758, 8.781, 17.405], [0.539, 6.685, 14.766], [2.21, 5.123, 15.175], [4.309, 6.356, 15.375], [1.9, 7.043, 12.118], [0.14, 5.152, 18.933], [2.402, 3.541, 14.029], [8.446, 3.434, 15.023], [9.082, 0.507, 14.448], [5.04, 9.287, 9.264], [5.973, 7.739, 14.258], [0.116, 1.478, 18.612]]}, "structure_after_r2SCAN": {"cell_angstrom": [10.5, 10.5, 28.0], "elements": "Si O Si O O O O O O Si O O Si O O O Si O O O Si O O O Si O O O O O Si O Si Si Si Si Si Si O O O O O Si Si O O O Si O O Si O Si Si O O Si O Si O O O O Si O O O O O Si O O Hf O O O O O O O O Hf Hf O Hf O O Hf O O O O O O O O O Hf Hf Hf Hf Hf Hf Hf O Hf O O O O O Hf Hf Hf Hf O O O Hf O O O Hf O O O Hf O O O O O Hf Hf O O O O Hf O Hf O O O Sn Na Na Na O Na O O Sn Na O Na O O", "tags": "001010011000010001111111000001010000111000110110110101100110010001101110211221221112112121212112221212111221111211212211222211222212122112121221111111111111111", "positions_angstrom": [[4.132, 8.754, 5.791], [2.688, 8.373, 5.089], [8.759, 0.37, 12.623], [7.721, 10.191, 6.152], [5.863, 8.153, 10.803], [3.812, 10.216, 6.398], [1.936, 1.716, 5.909], [3.883, 3.419, 9.831], [5.109, 0.475, 13.052], [5.612, 3.394, 6.502], [0.353, 2.418, 7.999], [10.269, 0.332, 6.505], [8.254, 7.881, 8.326], [9.165, 2.933, 10.147], [8.756, 3.938, 7.761], [3.432, 5.638, 8.209], [9.342, 2.672, 8.592], [1.656, 1.695, 10.352], [9.96, 5.961, 11.332], [7.289, 6.207, 11.902], [2.64, 8.352, 11.336], [5.671, 5.578, 9.855], [9.098, 6.251, 13.795], [1.484, 6.013, 9.739], [0.407, 1.832, 6.46], [3.043, 1.366, 8.178], [9.001, 9.326, 8.309], [4.945, 4.82, 6.079], [0.233, 7.231, 5.41], [3.801, 8.789, 12.301], [9.237, 6.753, 5.849], [3.261, 7.901, 9.834], [8.638, 3.799, 6.134], [2.546, 6.866, 8.834], [3.883, 5.871, 6.654], [1.753, 7.31, 5.936], [1.081, 5.81, 11.32], [8.753, 5.658, 12.364], [4.126, 1.037, 10.667], [9.83, 2.774, 5.633], [2.514, 5.866, 5.759], [5.71, 3.415, 8.107], [2.382, 0.731, 12.619], [1.278, 0.501, 11.448], [7.04, 8.724, 5.933], [8.505, 4.038, 12.398], [10.217, 0.463, 11.837], [8.46, 1.379, 8.114], [5.431, 3.966, 9.623], [7.87, 1.596, 12.038], [4.424, 7.41, 6.679], [9.229, 10.219, 15.52], [5.634, 8.903, 5.128], [6.604, 6.751, 10.556], [7.988, 2.983, 11.283], [9.16, 6.843, 7.472], [8.917, 5.226, 5.421], [3.137, 1.964, 9.717], [7.899, 7.127, 9.653], [3.354, 1.25, 6.61], [6.888, 8.104, 7.454], [0.191, 10.109, 16.221], [7.098, 3.296, 5.837], [4.581, 2.198, 6.098], [8.854, 0.055, 7.264], [1.626, 9.531, 10.852], [7.816, 9.59, 12.349], [1.863, 7.658, 7.556], [6.548, 3.283, 10.588], [1.528, 4.489, 12.124], [3.912, 1.291, 12.333], [8.114, 7.74, 5.186], [9.3, 1.861, 22.504], [7.536, 7.018, 14.998], [8.212, 5.314, 18.892], [6.491, 1.858, 22.554], [9.301, 5.363, 22.501], [6.929, 5.179, 15.118], [1.561, 3.61, 20.742], [4.056, 8.859, 22.505], [5.359, 8.952, 18.628], [0.477, 3.74, 16.771], [1.709, 8.83, 17.273], [0.095, 10.608, 22.13], [5.459, 1.852, 18.906], [4.306, 3.628, 18.484], [4.051, 1.866, 22.5], [2.918, 5.389, 18.836], [7.928, 1.86, 21.031], [5.544, 0.472, 16.752], [4.092, 7.109, 20.545], [2.751, 10.62, 16.89], [9.307, 8.861, 22.504], [3.883, 2.834, 12.824], [5.861, 6.975, 16.757], [4.048, 5.363, 22.505], [6.49, 5.359, 22.555], [4.086, 3.616, 20.545], [6.88, 5.208, 17.25], [5.345, 7.11, 22.131], [6.802, 1.88, 17.424], [2.68, 5.361, 21.029], [9.632, 3.609, 18.393], [9.56, 7.104, 18.382], [4.486, 7.197, 18.391], [6.811, 3.61, 20.741], [0.098, 7.11, 22.126], [0.553, 7.147, 16.777], [8.351, 0.439, 16.713], [8.207, 1.762, 18.94], [3.01, 3.68, 16.921], [9.337, 3.609, 20.547], [1.729, 5.407, 17.169], [1.76, 2.06, 17.013], [7.928, 5.36, 21.03], [4.306, 10.626, 18.414], [9.34, 10.608, 20.547], [1.242, 5.36, 22.552], [8.288, 8.856, 18.824], [9.49, 10.525, 18.502], [1.241, 1.859, 22.558], [6.497, 8.861, 22.556], [6.814, 10.609, 20.738], [5.34, 3.61, 22.128], [8.578, 8.822, 15.132], [5.69, 3.495, 16.957], [6.816, 7.111, 20.744], [5.348, 10.608, 22.129], [1.564, 10.61, 20.742], [4.091, 10.607, 20.548], [0.271, 8.915, 18.64], [9.341, 7.111, 20.544], [1.943, 2.155, 14.91], [2.683, 8.861, 21.031], [2.677, 1.86, 21.031], [2.901, 1.921, 18.803], [5.447, 5.361, 18.707], [1.567, 7.112, 20.736], [8.417, 6.674, 16.779], [0.091, 3.609, 22.131], [3.063, 7.248, 16.874], [7.933, 8.86, 21.032], [1.248, 8.858, 22.554], [2.894, 8.887, 18.892], [8.223, 3.471, 16.983], [5.827, 9.134, 12.607], [4.044, 0.685, 15.14], [6.84, 9.063, 17.068], [0.596, 7.018, 14.483], [2.237, 5.381, 14.874], [4.342, 6.547, 15.072], [1.767, 7.148, 12.007], [0.23, 5.393, 18.611], [2.359, 3.731, 13.857], [8.749, 3.75, 14.849], [9.139, 0.68, 14.175], [4.796, 9.562, 9.385], [5.94, 7.939, 14.092], [0.193, 1.714, 18.281]]}, "run_times": ["melt and quench of 2 cells with the learned potential PET-MAD, 64 runs (159 atoms): 3,221 to 5,228 s each on 4 vCPUs (AMD EPYC, Intel Xeon).", "r²SCAN relaxation, 124 runs (159 atoms): 97 to 925 s each on 16 vCPUs (AMD EPYC, Intel Xeon).", "HSE06 single point, 4 runs (159 atoms): 355 to 766 s each on 16 vCPUs (AMD EPYC, Intel Xeon)."]}